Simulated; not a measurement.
{"formula": "Al2O3", "space_group": "C2/m", "property": "Seebeck coefficient against doping and temperature", "of": {"carriers": "electrons"}, "method": {"name": "Boltzmann equation at a constant relaxation time, on HSE06's bands with spin–orbit coupling, as our own script fitted them to its levels and r²SCAN's", "program": "The DFT code and BoltzTraP2 26.3.1", "known_error": "In our only tests with gaps over 1 eV in r²SCAN, on three oxides and TiCoSb, whose gaps reach 2.2 eV, it fell short of all 14 measured coefficients, typically by a third. Our checks add no k-points between the lines that a note describes, so a value can occasionally be off by several times what they show, above all where many bands cross near an edge, as in a supercell."}, "notes": ["Each mass is that of one parabolic band with as many electrons and the same conductivity or Seebeck coefficient.", "The values without an axis are for grains of all orientations side by side. In so low a symmetry the axes are the conductivity's principal ones, which are found anew at each doping and temperature.", "While one sign of carrier conducts, the coefficient depends on how the relaxation time changes with energy, and not on its length. The second set of values has scattering in proportion to the density of states, which in doped crystals missed measurements by more, nearly always falling short, and sometimes had the wrong sign.", "The highest power factor is sought among the dopings of 10¹⁷ to 10²¹ per cm³ that give the coefficient the carriers' own sign, and leave the Fermi level within 0.5 eV of the gap.", "Doping only moves the Fermi level in the static crystal's bands, which is crude at 10²¹ per cm³. Phonon drag and polarons are left out, and whether the crystal can be so doped or so heated isn't calculated.", "The remaining notes are on the crystal's structure and ground state.", "A crystal with this formula and space group has been made, but this one began from another, predicted structure, and needn't have the same arrangement of atoms.", "The gap in r²SCAN is typically 20 to 30% too narrow, by our tests."], "caution": "Some of these results are doubtful; see the notes after them.", "structure": {"cell": {"a": 9.663, "b": 5.623, "c": 13.546, "beta": 90.57}, "sites": [["Al", "4e", 0.25, 0.25, 0], ["Al", "4i", 0.0027, 0, 0.1224], ["Al", "4i", 0.1664, 0, 0.6609], ["Al", "4i", 0.3246, 0, 0.2072], ["Al", "4i", 0.3329, 0, 0.4528], ["Al", "4i", 0.348, 0, 0.8396], ["Al", "8j", 0.0791, 0.2445, 0.34], ["O", "4i", 0.0037, 0, 0.7418], ["O", "4i", 0.1638, 0, 0.4063], ["O", "4i", 0.177, 0, 0.9165], ["O", "4i", 0.3211, 0, 0.0791], ["O", "4i", 0.3361, 0, 0.5874], ["O", "4i", 0.4945, 0, 0.7475], ["O", "8j", 0.0846, 0.2477, 0.5938], ["O", "8j", 0.0953, 0.2509, 0.0862], ["O", "8j", 0.2394, 0.2711, 0.2544]], "relaxed_in": "r²SCAN", "starting_structure": "a calculated one from the Alexandria database"}, "values": {"net_doping_per_cm3": [1e+18, 1e+19, 1e+20, 1e+21], "seebeck_coefficient_microvolt_per_K": {"300 K": [-373, -186, -55, null], "600 K": [-463, -268, -102, null], "900 K": [-515, -318, -138, null]}, "seebeck_coefficient_with_scattering_by_density_of_states_microvolt_per_K": {"300 K": [-329, -146, -34, null], "600 K": [-416, -224, -68, null], "900 K": [-467, -271, -99, null]}, "seebeck_coefficient_by_axis_microvolt_per_K": {"best conducting": {"300 K": [-373, -186, -55, null], "600 K": [-464, -269, -104, null], "900 K": [-517, -321, -142, null]}, "second": {"300 K": [-373, -186, -55, null], "600 K": [-464, -269, -104, null], "900 K": [-517, -321, -143, null]}, "third": {"300 K": [-373, -185, -54, null], "600 K": [-462, -267, -98, null], "900 K": [-510, -313, -129, null]}}, "conductivity_over_relaxation_time_1e18_per_ohm_m_s": {"300 K": [0.071, 0.7, 6.7, null], "600 K": [0.069, 0.68, 6.5, null], "900 K": [0.066, 0.66, 6.3, null]}, "conductivity_over_relaxation_time_by_axis_1e18_per_ohm_m_s": {"best conducting": {"300 K": [0.072, 0.71, 6.8, null], "600 K": [0.07, 0.7, 6.7, null], "900 K": [0.068, 0.68, 6.6, null]}, "second": {"300 K": [0.07, 0.7, 6.7, null], "600 K": [0.069, 0.68, 6.6, null], "900 K": [0.067, 0.67, 6.4, null]}, "third": {"300 K": [0.069, 0.69, 6.5, null], "600 K": [0.067, 0.67, 6.3, null], "900 K": [0.064, 0.64, 6.0, null]}}, "fermi_level_above_the_conduction_band_bottom_eV": {"300 K": [-0.04, 0.03, 0.19, null], "600 K": [-0.15, -0.02, 0.18, null], "900 K": [-0.27, -0.09, 0.16, null]}, "conductivity_mass_in_electron_masses": {"300 K": [0.4, 0.4, 0.42, null], "600 K": [0.41, 0.41, 0.43, null], "900 K": [0.42, 0.43, 0.45, null]}, "seebeck_mass_in_electron_masses": {"300 K": [0.39, 0.39, 0.4, null], "600 K": [0.39, 0.4, 0.4, null], "900 K": [0.39, 0.39, 0.39, null]}, "highest_power_factor_over_relaxation_time_1e10_W_per_m_K2_s": {"300 K": 2.6, "600 K": 7.1, "900 K": 12}, "doping_at_that_power_factor_per_cm3": {"300 K": 2e+19, "600 K": 6e+19, "900 K": 9e+19}, "seebeck_coefficient_at_that_power_factor_microvolt_per_K": {"300 K": -132, "600 K": -138, "900 K": -146}, "gap_of_these_bands_eV": 5.93}, "ground_state": {"method": "r²SCAN", "program": "dft", "energy_above_hull_meV_per_atom": 53, "magnetic_order": "none"}, "notes_on_the_results": {"notes": ["The bands are r²SCAN's, corrected by a fit to HSE06's own levels at 34 k-points. Near the edges the fit misses a point that is left out of it by about 2 meV, on average.", "The bands have a gap of 5.93 eV, against a gap of 4.89 eV in r²SCAN with spin–orbit coupling.", "The sums count the calculated bands' states within 1.2 eV of the band edges, with BoltzTraP2's limit on the Fermi function's argument (fd._FD_XMAX) set to 60. For the second set, our script finds the mean squared velocity at each energy in bins of 0.005 meV, on up to eight randomly shifted k-meshes.", "BoltzTraP2 interpolated the bands from 990 k-points that symmetry leaves distinct, and misses further points near the edges by about 1 meV. The crystal's lattice planes lie up to 13.5 Å apart, so each k-point near a band edge was put on a line of 16 across the zone, at right angles to those planes. As a check, the sums were repeated with lines of half as many, and with a Fourier series that is smoother from one line to the next, each time with other random shifts. That changes the given tables of Seebeck coefficients and conductivities by 1% or less, with a coefficient's size taken as at least 86 μV/K and at most 500.", "A null Seebeck coefficient at one doping is where the Fermi level would lie over 0.5 eV beyond the gap, which wasn't calculated.", "The remaining notes are on the crystal's structure and ground state.", "The crystal lies 53 meV per atom above another structure of this formula, a measured one (COD 2300448) in space group R-3c."]}, "run_times": {"this_property": ["r²SCAN+SOC single point with band energies, 7 runs (40 atoms, 32 k-points): from 10 s (bands at 4 k-points) to 1.7 min (bands at 73 k-points) on 16 vCPUs, summing to 5.9 min.", "Gaussian-process model of a hybrid's correction to the bands, 3 runs: 1 to 2 s each on 4 vCPUs (AMD EPYC), summing to 4 s.", "HSE06+SOC single point with band energies, 3 runs (40 atoms, 9 k-points, light settings): from 58 s to 3.2 min (both of those: bands at 9 k-points) on 32 vCPUs, summing to 6.7 min.", "r²SCAN+SOC single point with band energies, 10 runs (40 atoms, 32 k-points): from 65 s to 3.6 min (both of those: bands at 76 k-points) on 16 vCPUs (Intel Xeon), summing to 26 min.", "BoltzTraP2, band interpolation and Boltzmann transport, 3 runs (40 atoms, 9 bands): from 10 s (502 irreducible k-points) to 30 s (990 irreducible k-points) on 4 vCPUs (AMD EPYC), summing to 67 s.", "Together these used 12 vCPU-hours."]}}